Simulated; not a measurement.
{"formula": "MnPd12Zn3", "space_group": "P4/mmm", "property": "magnetic ground state among collinear orders", "method": {"name": "r²SCAN", "program": "dft", "known_error": "On metals of V to Ni other than oxides and halides in our tests, it told rightly whether a magnet has a net moment or is an antiferromagnet in 82 of 96, made strong magnets' net moments 14% too large on average, and gave moments to 13 of 22 that have no magnetic order. Its competing phases and elements may have used any of our builds. Put on one zero, their energies agreed within 0.13 meV per atom in nine of ten, but about one magnetic run in fifty ended in another state."}, "notes": ["The moments are spins alone, and a site's is that within a sphere whose radius is about 0.4 of its atom's shortest bond.", "A label such as Pd1 counts that element's sites, in the structure's order.", "Moments that are too large can reverse the polarisation's sign, as they do in iron.", "In our tests r²SCAN made most magnetic metals' net moments too large, a few by over half. A weak moment can be several times too large, and even a large one may not be real."], "caution": "Some of these results are doubtful; see the notes after them.", "structure": {"cell": {"a": 3.869, "c": 15.601}, "sites": [["Mn", "1a", 0, 0, 0], ["Pd", "1c", 0.5, 0.5, 0], ["Pd", "1d", 0.5, 0.5, 0.5], ["Pd", "2h", 0.5, 0.5, 0.2502], ["Pd", "4i", 0, 0.5, 0.1262], ["Pd", "4i", 0, 0.5, 0.3754], ["Zn", "1b", 0, 0, 0.5], ["Zn", "2g", 0, 0, 0.252]], "relaxed_in": "r²SCAN", "starting_structure": "a calculated one from the Alexandria database"}, "values": {"magnetic_order": "ferromagnetic", "kind_of_order_is_decided_in_this_method": true, "net_moment_μB_per_formula_unit": 5.24, "magnetisation_T": 0.26, "site_moments_μB": {"Mn": 4.14, "Pd1": 0.21, "Pd3": 0.09, "Pd4": 0.14, "Pd5": 0.04}, "spin_polarisation_at_fermi_level_percent": -18, "list_of_orders": [{"order": "parallel spins", "energy_meV_per_magnetic_atom": 0}, {"order": "spins opposed in none of the Mn–Mn pairs at 3.87 Å and all at 15.60 Å", "energy_meV_per_magnetic_atom": 3.2}, {"order": "spins opposed in 1/4 of the Mn–Mn pairs at 3.87 Å and none at 15.60 Å", "energy_meV_per_magnetic_atom": 18.8}, {"order": "spins opposed in half of the Mn–Mn pairs at 3.87 Å and none at 15.60 Å", "energy_meV_per_magnetic_atom": 65}, {"order": "spins opposed in all of the Mn–Mn pairs at 3.87 Å and all at 15.60 Å", "energy_meV_per_magnetic_atom": 76}]}, "ground_state": {"method": "r²SCAN", "program": "dft", "energy_above_hull_meV_per_atom": 39}, "notes_on_the_results": {"notes": ["By their coarse meshes of k-points, the list's energies can be several meV off.", "The polarisation is averaged over about 0.1 eV, and is negative since it favours the minority spin.", "This is the lowest state found from seven collinear starts. The list's distances and energies, per Mn, are from rougher runs with fewer k-points, on the structure relaxed from parallel spins. With the full k-points, and relaxed only where that promised a gain, the best other state lies 4.8 meV per Mn higher. The list leaves out further states, from +66 up."]}}